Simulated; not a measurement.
{"formula": "NbVIrPt", "space_group": "Pmmm", "property": "altermagnetism and spin splitting", "method": {"name": "r²SCAN", "program": "dft", "known_error": "Its classing of a given order agreed with a second analysis for all 137 antiferromagnets in our tests, so it is as sure as the calculated order and structure."}, "notes": ["In the calculated order, spins are opposed in all of the V–V pairs at 3.89 Å and in none at 3.97 Å. The real crystal's pattern can be another.", "The values leave out spin–orbit coupling."], "caution": "The crystal's structure or ground state is in some doubt; see the notes after the results.", "values": {"is_altermagnet": false, "largest_spin_moment_within_a_sphere_μB": 1.29}, "structure": {"cell": {"a": 3.896, "b": 3.889, "c": 3.975}, "sites": [["Nb", "1a", 0, 0, 0], ["V", "1d", 0.5, 0, 0.5], ["Ir", "1f", 0.5, 0.5, 0], ["Pt", "1g", 0, 0.5, 0.5]], "relaxed_in": "r²SCAN", "starting_structure": "a calculated one from the Alexandria database"}, "ground_state": {"method": "r²SCAN", "program": "dft", "energy_above_hull_meV_per_atom": 35, "magnetic_order": "antiferromagnetic"}, "notes_on_the_results": {"notes": ["It isn't an altermagnet, since a translation takes one spin's atoms to the other's, which makes the two spins' bands the same at every k-point. None of the orders that were searched is one.", "The remaining notes are on the crystal's structure and ground state.", "Only some starts reach its moments, and DFT often gives such a metal moments that the real one lacks, so this one's may not be real."]}}